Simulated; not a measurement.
{"formula": "Tm5Si3C", "space_group": "P6_3/mcm", "property": "optical response and colour of a metal", "method": {"name": "r²SCAN", "program": "our DFT code", "known_error": "In our tests on 21 metals, its reflectance near 633 nm missed the measured one by 4 percentage points in the median, but by 19 to 28 in copper, TiN and AuAl₂, and in an earlier test by 38 in VN."}, "notes": ["The spectrum is that of independent particles, without local fields or spin–orbit coupling. The free electrons' damping isn't calculated, but taken as 0.1 eV. The transitions between bands are smeared by 0.1 eV, and their lifetimes, which would smooth peaks and dips, are left out.", "A reflectance is a flat surface's at normal incidence, and the colour is that of its mirror reflection in daylight. They and ε are means over polarisations. The film is free-standing and has that mean ε, and the sunlight is AM1.5G. The sphere is far smaller than the wavelength, and a value for a range is a mean over photon energy. The dip is the lowest clear local minimum from 390 to 750 nm, and its place is only rough.", "The 4f electrons of Tm are held in the core, so every transition from or to them is missing.", "The lowest plasmon is taken as the first energy at which ε₁ rises through zero with an ε₂ under 2, or under 5 if that zero is sharp. The strongest peak of energy loss can lie far higher. Over 8 eV ε₁ often grazes zero, so the plasmon can be many eV wide, and another zero could have counted. Its energy hasn't been tested against measurement.", "The remaining notes are on the crystal's structure and ground state.", "Tm is calculated as trivalent, with its 4f electrons held in the core, so their moment and levels are left out. Its PAW file is pslibrary's, regenerated with an added f projector that was set by agreement with VASP."], "values": {"unscreened_plasma_energy_of_free_electrons_eV": 2.17, "least_unscreened_plasma_energy_over_polarisations_eV": 1.35, "polarisation_of_plasmon_and_onset": "along c", "lowest_plasmon_eV": 15.45, "interband_onset_eV": null, "reflectance_percent": {"450 nm": 45, "550 nm": 44, "633 nm": 42, "650 nm": 41}, "permittivity_at_633_nm": {"ε1": 6.5, "ε2": 13}, "dip_in_reflectance": {"wavelength_nm": 660, "reflectance_percent": 41}, "interband_ε2": {"0.5 eV": 29, "0.75 eV": 17, "1 eV": 23, "1.25 eV": 29, "1.5 eV": 17, "2 eV": 14, "3 eV": 12, "5 eV": 7.6}, "colour_CIELAB": {"L*": 73, "a*": -4, "b*": -2, "C*": 4}, "sunlight_absorbed_by_an_opaque_piece_percent": 52, "daylight_through_a_10_nm_film_percent": 29, "width_of_hyperbolic_range_eV": 0.0, "absorption_of_a_small_sphere_in_water_um2_per_um3": {"400 to 700 nm": 15, "700 to 1350 nm": 6.3}, "mean_interband_ε2_from_800_to_2500_nm": 22}, "structure": {"cell": {"a": 8.28, "c": 6.314}, "sites": [["Tm", "4d", "1/3", "2/3", 0], ["Tm", "6g", 0.2212, 0, 0.25], ["Si", "6g", 0.5891, 0, 0.25], ["C", "2b", 0, 0, 0]], "relaxed_in": "r²SCAN", "starting_structure": "a calculated one from the Materials Project"}, "ground_state": {"method": "r²SCAN", "program": "our DFT code", "energy_above_hull_meV_per_atom": 33, "magnetic_order_without_4f_moments": "none"}, "notes_on_the_results": {"notes": ["The free electrons' plasma energy is 2.17 eV (1.3 across c and 3.2 along c). The plasmon is given for light polarised along c, where the crystal conducts best. That polarisation's ε₁ first rises through zero at 0.81 eV, but with an ε₂ of 15 that is too damped to count as a plasmon. The lowest zero that is sharp, or has little loss, is the plasmon at 15.45 eV.", "Up to 8 eV, the mean ε₂ of the transitions between bands has local peaks of 30 at 1.2 eV and 18 at 2.4 eV. For light polarised along c, the ε₂ of the transitions between bands is already over 1 at 0.3 eV, the lowest energy that is looked at, so no onset is given. A clear window, in which it stays under 1 just above the plasmon, is looked for only where the plasmon lies under 5 eV.", "At 633 nm, depending on the polarisation, it reflects 39% across c and 46% along c, a contrast of 7 points.", "The absorption of a small sphere of it in water has no strong, clear peak between 0.5 and 5 eV, but rises to 50 μm² per μm³ by 5 eV. The sphere's plasmon needs ε₁ near −3.5 and a small ε₂.", "From 4.72 eV to 5.65 eV, ε₁ is negative for one polarisation and positive for another, and that is the widest of several such stretches. But to count as hyperbolic it has to be larger in size than ε₂ in both, and no such range is 0.05 eV wide. Within that stretch it comes nearest at 4.92 eV, where ε is 2.4 + 7.2i across c and −1.8 + 8.1i along c."]}, "run_times": {"this_property": ["Our DFT code, r²SCAN single point with independent-particle optics (18 atoms, 189 k-points, 157 empty bands): 43 min on 4 vCPUs (AMD EPYC)."]}}